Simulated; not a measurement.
{"film": "Ir", "face": "Ir(111)", "precursor": "IrCp(CO)2", "co_reactants": ["N2H4"], "abbreviations": {"CpH": "cyclopentadiene, C5H6", "Cp": "cyclopentadienyl, C5H5"}, "about": "A calculated cycle of thermal atomic layer deposition (ALD), in growth on one face of the film itself, so it says nothing of nucleation on another material. Its values are calculated, and use a measurement only where they say so. The precursor and the process may never have been tried, and volatility wasn't calculated. * marks an adsorbed species, (g) a gas and (s) a solid. Formulas show which atoms are joined, and no multiple bonds.", "caveat": "In rev-vdW-DF2's tests of this slab with Cl, CO and an adatom, a finer k-mesh than the energies' moved an energy of adsorption by up to 0.02 eV (1.0%), a wider cell (where the site was the same) by 0.05 eV (2.3%), and more held layers by 0.06 eV (2.9%), where the percentages are of those energies' mean size.", "series": ["Thermal ALD on Ir(111) with N2H4, in which the metal's precursor changes", "Thermal ALD on Ir(111) from IrCp(CO)2, in which the co-reactant changes", "Thermal ALD from IrCp(CO)2 and N2H4, in which the film or its face changes"], "conditions": "IrCp(CO)2 at 10 Pa for 2 s, then N2H4 at 100 Pa for 10 s, each followed by 5 s in vacuum.", "method": {"slab": "The slab was cut from the crystal at rev-vdW-DF2's lattice (a = 3.859 Å), and is 11.1 Å thick, with its lowest 67% of atoms held.", "dft": "Plane-wave PAW DFT in our DFT code. Each adsorbed fragment and each step was calculated alone on a slab about 11 to 14 Å wide. Learned potentials proposed poses and paths, and rev-vdW-DF2 gave the structures and the adsorbates' harmonic vibrations. r²SCAN+rVV10, optB88-vdW and RPBE are single points on those. optB88-vdW is close kin to rev-vdW-DF2, so their agreement shows little. RPBE has no dispersion, and can leave a molecule unbound on those structures, which acts as a false barrier to its landing, so its kinetics means little for bulky precursors.", "network": "The steps were listed by rule: the loss of each ligand, the scissions of small fragments, chosen transfers of H and of ligands, and the ways to volatile products. A step outside that list may be faster. A metal complex or silane that any of our cycles doses is taken only in the pose in which it lands, even where a step makes it on the face. Some have a form that is lower by 0.2 to about 2 eV, so such a step can be far too slow. A larger ligand breaks down only by the one or two routes that a rough search with the learned potential PET-MAD found easiest, and takes H in one order. That choice matters: for one Ru precursor, adding other cycles' carbon fragments cut the growth 7 to 600 times, and the precursor's own deposition thousands of times.", "rates": "Harmonic transition-state theory, on the adsorbates' own modes less a saddle's lowest, with those under 50 cm⁻¹ raised to that, and ideal gases with their full entropy. There's no tunnelling, and equivalent paths count once. Diffusion and a molecule's landing in its adsorbed state are assumed to have no barrier. An atom joins or leaves a solid, with no barrier, as a bare adatom. On a flat face a lone one usually lies well above the solid, so the last ligand may leave more easily at a real step or island. A metal atom can also do so with one of the face's O, as at a kink, and in a further run with one halogen. Either can give etching, which may or may not be real. Where DFT's layers of a compound film's own elements, or of Al or Zn, gather into islands, atoms also pass straight between those and the solids, which can speed etching as well as growth, though a step's values are a lone adatom's. Other atoms first have to leave theirs.", "simulation": "Our own mean-field rate equations, with 15 sites a nm² and nothing fitted to measurements, ran from the clean face for up to 100 cycles. Residues can go on building up for thousands, so even a growth that isn't marked as still changing may later fall, or stop. By-products never return, one with a metal, Si or B but no C or H leaves no faster than its vapour pressure in that functional allows (where it isn't also a reactant, and the calculated solids and 100 Pa of O2 can make it up; RPBE's is often many powers of ten above the others', and can give false etching), and the face keeps its structure. In a cycle, residues stay on top and block the face, and a solid that their chemical potentials favour is only noted. The precursor was also run by itself, on the steps that all its cycles on this face share, and once more with its metal's carbides, nitrides, oxides and phosphides free to grow and one atomic layer of the film within reach. Any carbon of its own can also become graphite, with no barrier, in a third such run, and in no other. In those three its own O, and its N except on a nitride, are crowded as its other fragments are. No other solid has a surface of its own, so the model can miss the growth of an oxide that ends a real window. The cycles ended sooner only where they repeated exactly, or were very slow to integrate. Any others are marked as still changing if their deposit varied by over 5% plus 0.005 atoms a nm² in the last 30, unless they swing. A swing's mean can depend on the time steps. Bare foreign adatoms that are under 1e-20 a site name no solid, unless the face also holds islands of them, or bare carbon chains.", "crowding": "A fragment's binding weakens as in DFT's layers of it, or of one with the same two or more atoms other than H, and steeply beyond the densest, which a small cell can make too sharp for a large ligand. Any other, and NH3, is raised by the layer's spreading pressure times its van der Waals footprint, and if it's volatile by at most its binding. Any attraction in DFT's layers is left out, unless single atoms gather into islands. A gas with a calculated vapour pressure counts as volatile above 1e-4 Pa, a sharp switch that can itself start or stop the growth. Only this cycle's own layers lend their curves, so another cycle on this face may crowd the same fragment differently. A molecule that may lie on top of the layer takes almost no room, so one that evaporates slowly can pile up past a layer. A metal complex's saddle is raised as its reactants are, and any other by the mean of its two sides. There are no hydrogen bonds between unlike species, so NH3 and H2O are hindered too much. In 5678 of our rev-vdW-DF2 calculations of a fragment or a saddle in a layer of another, made after this rule was chosen, the mean rise was 0.52 eV, and 0.80 eV by this rule, whose mean error was 0.50 eV (77% of the rises' mean size). 40% of those layers were of O, CO, Cl or F, and 75% on pure metals. A full layer can jam, since a step's products need their whole size in it, which can give a false lack of growth. Growth can be very sensitive to those sizes: making one residue 7% smaller cut one cycle's a hundredfold, and giving fragments that differ only in H their own sizes, in place of one, moved some onsets by over 200 K, in several functionals alike. The model also assumes that H crowds only H, that bare metal atoms crowd only each other, that a co-reactant's own O, N, halogen, Si, B, Al or Zn species crowd only each other (but for O beside a halide or oxide precursor), and that all the rest crowd each other. In DFT's layers those groups do crowd each other. The assumption stands in for a real layer's defects and for reactions on top of it, so the groups' amounts can add up to more than a real face holds. One further run has a single group. Where a layer was calculated in two cells, and its lone fragment binds more strongly in the wider one than in the narrower, that gain is left out, as is any smaller repulsion."}, "checks_against_measurements": ["This model missed our pass mark against published processes (70% of each outcome right, and temperatures within 50 K, better than guessing their median and 75% in order). So did an earlier version, whose cases guided its changes. It ran at its own doses, on flat faces, and is fitted to no case, but wasn't built blind to any. Growth counted, self-limited or not, at any temperature that the paper tried, unless one foreign solid stayed favoured. The figures are rev-vdW-DF2's. Its new cases are too few for a pass. Of 6 processes that grew the metal, it grew it in 3, but all of those are just old cases with one more dose. In 6 that grew an oxide or a nitride, it grew no metal, but nothing else either. For 7 precursors, its temperatures of decomposition were a mean 219 K from the published ones (42% of the absolute temperature; +162 K with its sign), or 120 K (23%; +40 K) if their carbon can become graphite, against 85 K for guessing their median. Many of the published ones are only upper bounds, and one is disputed. On the old cases, which are no test of the changes, it grew the metal in 19 of the 24 that did (RPBE in 4, and rev-vdW-DF2 in 2 if every adsorbate crowds every other), and wrongly in 3 of the 11 that didn't. It was off by 78 K (16%; +58 K) in 18 lowest reported temperatures of growth, against 47 K for guessing, and by 267 K (50%; +255 K) in 8 of decomposition, or 126 K (24%; +37 K) with graphite, against 86 K. Temperatures outside 50 to 650 °C count as those ends, and without graphite 9 of the 15 precursors didn't decompose below 650 °C. Most of the processes that grew the metal burn the ligands of Ru, Rh or Ir, and none confirms the model's growth from a chloride, or of a silicide or an aluminide.", "Against the tabulated enthalpies of 26 whole reactions of 12 precursors (halides, carbonyls and RuO₄), for each molecule of precursor, the mean absolute error was 1.57 eV (47% of the mean size) in rev-vdW-DF2, 1.59 (47%) in r²SCAN+rVV10, 1.94 (57%) in optB88-vdW and 1.76 (52%) in RPBE. Every one was too far uphill in every method, so the methods' spread doesn't show this error. VASP repeated three of them in all but RPBE, and was a further 0.05 to 0.36 eV uphill (2% to 13% of the error). In rev-vdW-DF2, 93 differences between them of over 0.3 eV (5.1 on average) were 15% off, and 95% had the right sign. So rev-vdW-DF2 missed our pass mark (0.5 eV and 15%). For 3 that burn two precursors' ligands, the mean absolute error was 5.53 eV (8.9% of the mean size) in rev-vdW-DF2, 4.46 (7.1%) in r²SCAN+rVV10, 5.67 (9.1%) in optB88-vdW and 4.88 (7.8%) in RPBE. So rev-vdW-DF2 missed our pass mark (the same).", "Against 15 barriers of small molecules on Ru, Rh, Ir and NiAl, derived from measurements (three are those of functionals that match molecular beams, one of them RPBE), the mean absolute error was 0.41 eV (46% of the mean size) in rev-vdW-DF2, 0.50 (55%) in r²SCAN+rVV10, 0.35 (39%) in optB88-vdW and 0.16 (18%) in RPBE. On average rev-vdW-DF2 put the 7 from the gas 0.56 eV (77%) too low, the 5 splittings on the surface 0.29 eV (31%) too low and the 3 recombinations 0.28 eV (22%) too high. In rev-vdW-DF2, 29 differences between them of over 0.2 eV (0.87 on average) were 58% off, and 86% had the right sign. So rev-vdW-DF2 missed our pass mark (0.2 eV and 25%, with differences under 50% off and 85% right in sign). RPBE met it. Trends between faces are barely tested. No measured case had a halogen, a precursor or a large ligand, or was on Mo or a silicide.", "Against 9 binding energies of H, O and small molecules on Ru, Rh and Ir, derived from measurements, the mean absolute error was 0.33 eV (29% of the mean size) in rev-vdW-DF2, 0.49 (43%) in r²SCAN+rVV10, 0.33 (29%) in optB88-vdW and 0.29 (25%) in RPBE. In rev-vdW-DF2, all of them were too strong. RPBE's error is mostly that of NH₃ and two alkanes, which it binds too weakly or not at all. In rev-vdW-DF2, 7 differences between them of over 0.2 eV (0.61 on average) were 25% off, and 100% had the right sign. So rev-vdW-DF2 missed our pass mark (0.2 eV and 25%, with differences under 50% off and 85% right in sign). Trends between faces are barely tested. No measured case had a halogen, a precursor or a large ligand, or was on Mo or a compound."], "this_network": {"fragments": 78, "steps": {"with a saddle": 117, "with an estimated top": 1}, "layers": 18}, "how_steps_are_given": "Each functional's list is the reaction energy and the barrier (electronic, in eV), and log10 of the rate constant per second at 200, 300 and 400 °C. All are for the bare face, and count from reactants that lie apart, so crowding changes them. A rate is the constant times each reactant's coverage, and a landing's is for one site at its dose's pressure. The bonds and the prefactor are rev-vdW-DF2's, and the prefactor goes with the electronic barrier at 300 °C. The lists of fastest steps rank only scissions, chosen transfers and desorption, and not additions or most other reverse steps, which may be faster.", "cycle": {"simulation": "rev-vdW-DF2's at 425 °C", "outcome": "self-limited growth", "its last cycle's balance for each Ir atom, to two figures, without traces but with side reactions, which an endless supply of gas can make huge": "IrCp(CO)2(g) + 45000 N2H4(g) → Ir(s) + 0.062 CpH(g) + 0.16 C2H2(g) + 2800 NHNH(g) + 4.4 HCN(g) + 2 CO(g) + 79000 H2(g) + 39000 N2(g) + 5200 NH3(g)", "route": "One closed route along that cycle's net flows, for one unit of Ir. Others run beside it, so its net reaction needn't be the balance.", "net": {"reaction": "IrCp(CO)2(g) + 5/2 N2H4(g) → Ir(s) + 5 HCN(g) + 2 CO(g) + 5 H2(g)", "electronic energy, and free energy at 200, 300 and 400 °C with each gas at 1 bar, in eV": {"rev-vdW-DF2": [6.48, -0.77, -1.97, -3.17], "r²SCAN+rVV10": [7.32, 0.07, -1.12, -2.33], "optB88-vdW": [5.92, -1.34, -2.53, -3.74], "RPBE": [5.71, -1.54, -2.74, -3.95]}, "agreement": "The functionals agree on the sign at 300 °C, where they differ by up to 1.62 eV, or 78% of its mean size.", "by_other_methods": {"about": "Enthalpy at 298 K, partly from measurement. The gases and the solid's free atoms are in each method, in Gaussians, with rev-vdW-DF2's vibrations. The atoms condense by their elements' measured enthalpies of sublimation (CRC Handbook, 2000), and a compound forms from its elements in rev-vdW-DF2. It has no spin–orbit coupling, whose lowering of a heavy atom would put deposition further downhill. No rate or simulation uses it. Against the tabulated enthalpies of 12 reductions of gaseous halides and oxides by H₂, the mean absolute error was 0.46 eV (20% of the mean size) in ωB97M-V, 0.55 (23%) in ωB97M(2) and 0.35 (15%) in CCSD(T). So ωB97M-V missed our pass mark (0.5 eV and 15%). On the 26 reactions by which the slabs' methods were checked, the mean absolute error was 0.72 eV (21% of the mean size) in ωB97M-V, 0.85 (25%) in ωB97M(2) and 0.32 (9.4%) in CCSD(T). On the 3 that burn ligands, the mean absolute error was 1.68 eV (2.7% of the mean size) in ωB97M-V, 1.68 (2.7%) in ωB97M(2) and 0.32 (2.1%) in CCSD(T) (on the 1 that gave a value). No scored case had Rh or Ir.", "enthalpy_at_25_°C_eV": {"CCSD(T)": 3.83, "ωB97M-V": 4.39, "ωB97M(2)": 4.7}}}, "doses": [{"dose": "IrCp(CO)2", "sum": "IrCp(CO)2(g) → Ir(s) + CCHCHCHC* + 2 CO(g) + H2(g)", "steps": [{"step": "IrCp(CO)2(g) → IrCp(CO)2*", "rev-vdW-DF2": [-3.55, 0.0, 3.7, 3.6, 3.6], "r²SCAN+rVV10": [-4.08, 0.0, 3.7, 3.6, 3.6], "optB88-vdW": [-3.45, 0.0, 3.7, 3.6, 3.6], "RPBE": [-1.36, 0.0, 3.7, 3.6, 3.6]}, {"step": "IrCp(CO)2* → IrCp(CO)* + CO*", "rev-vdW-DF2": [-0.35, 0.32, 9.5, 10.2, 10.7], "r²SCAN+rVV10": [-0.42, 0.3, 9.7, 10.4, 10.9], "optB88-vdW": [-0.41, 0.27, 10.1, 10.7, 11.1], "RPBE": [-0.88, 0.0, 13.0, 13.1, 13.1], "bonds_at_the_saddle": "Ir–C 2.41 Å", "log10_prefactor": 13.0}, {"step": "IrCp(CO)* → Ir(Cp)* + CO*", "rev-vdW-DF2": [-0.37, 0.06, 12.0, 12.1, 12.2], "r²SCAN+rVV10": [-0.42, 0.03, 12.3, 12.3, 12.4], "optB88-vdW": [-0.39, 0.05, 12.1, 12.2, 12.3], "RPBE": [-0.55, 0.04, 12.2, 12.3, 12.3], "bonds_at_the_saddle": "Ir–C 2.47 Å", "log10_prefactor": 12.6}, {"step": "Ir(Cp)* → Ir* + (Cp)*", "note": "Its top is the highest of several saddles.", "rev-vdW-DF2": [0.58, 1.16, -0.8, 1.2, 2.6], "r²SCAN+rVV10": [0.58, 1.19, -1.2, 0.9, 2.3], "optB88-vdW": [0.65, 1.24, -1.7, 0.4, 1.9], "RPBE": [1.27, 1.9, -8.7, -5.4, -3.0], "bonds_at_the_saddle": "Ir–C 2.44 Å", "log10_prefactor": 11.4}, {"step": "(Cp)* → cyclo[CCHCHCHCH]* + H*", "rev-vdW-DF2": [0.6, 1.15, 2.8, 4.7, 6.0], "r²SCAN+rVV10": [0.56, 1.15, 2.8, 4.7, 6.0], "optB88-vdW": [0.66, 1.21, 2.1, 4.1, 5.6], "RPBE": [0.68, 1.21, 2.2, 4.2, 5.6], "bonds_at_the_saddle": "C–H 1.57 Å", "log10_prefactor": 14.8}, {"step": "cyclo[CCHCHCHCH]* → CHCHCHCHC*", "rev-vdW-DF2": [-0.77, 0.88, 4.1, 5.6, 6.8], "r²SCAN+rVV10": [-0.87, 0.86, 4.3, 5.9, 7.0], "optB88-vdW": [-0.73, 0.92, 3.6, 5.3, 6.5], "RPBE": [-0.75, 0.9, 3.9, 5.5, 6.7], "bonds_at_the_saddle": "C–C 2.00 Å", "log10_prefactor": 13.4}, {"step": "CHCHCHCHC* → CCHCHCHC* + H*", "rev-vdW-DF2": [-0.17, 0.52, 9.1, 9.9, 10.5], "r²SCAN+rVV10": [-0.21, 0.49, 9.4, 10.2, 10.7], "optB88-vdW": [-0.2, 0.55, 8.8, 9.7, 10.3], "RPBE": [-0.25, 0.49, 9.4, 10.1, 10.7], "bonds_at_the_saddle": "C–H 1.32 Å", "log10_prefactor": 14.4}, {"step": "CO* → CO(g)", "times": "2", "rev-vdW-DF2": [2.18, 2.18, -6.5, -2.7, 0.0], "r²SCAN+rVV10": [2.43, 2.43, -9.2, -4.8, -1.8], "optB88-vdW": [2.13, 2.13, -6.0, -2.3, 0.4], "RPBE": [1.8, 1.8, -2.5, 0.7, 2.9], "log10_prefactor": 16.5}, {"step": "2 H* → H2*", "rev-vdW-DF2": [0.96, 1.01, 4.0, 6.0, 7.3], "r²SCAN+rVV10": [1.18, 1.19, 2.2, 4.4, 6.0], "optB88-vdW": [0.88, 0.95, 4.7, 6.5, 7.8], "RPBE": [0.77, 0.93, 4.9, 6.7, 7.9], "bonds_at_the_saddle": "H–H 0.76 Å", "log10_prefactor": 14.9}, {"step": "H2* → H2(g)", "rev-vdW-DF2": [0.05, 0.05, 11.1, 11.0, 11.0], "r²SCAN+rVV10": [0.06, 0.06, 11.0, 10.9, 10.9], "optB88-vdW": [0.06, 0.06, 11.0, 10.9, 10.9], "RPBE": [-0.02, 0.0, 11.8, 11.6, 11.5], "log10_prefactor": 11.4}, {"step": "Ir* → Ir(s)", "reaction_energy_eV": {"rev-vdW-DF2": -1.83, "r²SCAN+rVV10": -1.93, "optB88-vdW": -1.73, "RPBE": -1.72}}]}, {"dose": "N2H4", "sum": "CCHCHCHC* + 5/2 N2H4(g) → 5 HCN(g) + 4 H2(g)", "steps": [{"step": "N2H4(g) → N2H4*", "times": "5/2", "rev-vdW-DF2": [-1.73, 0.0, 5.2, 5.1, 5.1], "r²SCAN+rVV10": [-1.99, 0.0, 5.2, 5.1, 5.1], "optB88-vdW": [-1.65, 0.0, 5.2, 5.1, 5.1], "RPBE": [-0.74, 0.0, 5.2, 5.1, 5.1]}, {"step": "N2H4* → NH2NH* + H*", "times": "5/2", "rev-vdW-DF2": [-0.33, 0.69, 7.1, 8.1, 8.8], "r²SCAN+rVV10": [-0.4, 0.74, 6.6, 7.7, 8.4], "optB88-vdW": [-0.3, 0.71, 6.9, 7.9, 8.6], "RPBE": [-0.24, 0.72, 6.8, 7.8, 8.5], "bonds_at_the_saddle": "N–H 1.47 Å", "log10_prefactor": 14.1}, {"step": "NH2NH* → NH2* + NH*", "times": "5/2", "rev-vdW-DF2": [-1.06, 0.65, 7.7, 8.7, 9.5], "r²SCAN+rVV10": [-1.12, 0.77, 6.4, 7.7, 8.6], "optB88-vdW": [-1.07, 0.61, 8.1, 9.1, 9.8], "RPBE": [-1.03, 0.63, 7.9, 8.9, 9.7], "bonds_at_the_saddle": "N–N 2.04 Å", "log10_prefactor": 14.5}, {"step": "NH2* → NH* + H*", "times": "5/2", "rev-vdW-DF2": [-0.21, 1.04, 3.8, 5.5, 6.6], "r²SCAN+rVV10": [-0.25, 1.05, 3.7, 5.4, 6.6], "optB88-vdW": [-0.19, 1.1, 3.2, 5.0, 6.2], "RPBE": [-0.15, 1.13, 2.9, 4.7, 6.0], "bonds_at_the_saddle": "N–H 1.36 Å", "log10_prefactor": 14.6}, {"step": "NH* → H* + N*", "times": "5", "rev-vdW-DF2": [0.21, 1.19, 2.1, 4.1, 5.5], "r²SCAN+rVV10": [0.14, 1.21, 2.0, 4.0, 5.4], "optB88-vdW": [0.23, 1.24, 1.6, 3.7, 5.1], "RPBE": [0.23, 1.2, 2.1, 4.1, 5.5], "bonds_at_the_saddle": "N–H 1.41 Å", "log10_prefactor": 14.6}, {"step": "CCHCHCHC* + H* → CHCHCHCHC*", "rev-vdW-DF2": [0.17, 0.69, 4.9, 6.2, 7.1], "r²SCAN+rVV10": [0.21, 0.7, 4.9, 6.1, 7.0], "optB88-vdW": [0.2, 0.75, 4.3, 5.7, 6.7], "RPBE": [0.25, 0.75, 4.3, 5.7, 6.7], "bonds_at_the_saddle": "C–H 1.32 Å", "log10_prefactor": 12.3}, {"step": "CHCHCHCHC* → CHCHCHC* + CH*", "rev-vdW-DF2": [-0.05, 1.13, 2.0, 4.0, 5.5], "r²SCAN+rVV10": [-0.13, 1.17, 1.5, 3.6, 5.1], "optB88-vdW": [0.01, 1.12, 2.1, 4.1, 5.5], "RPBE": [-0.06, 1.06, 2.8, 4.7, 6.0], "bonds_at_the_saddle": "C–C 1.88 Å", "log10_prefactor": 14.0}, {"step": "CHCHCHC* → CHCHC* + CH*", "rev-vdW-DF2": [-0.22, 0.89, 4.4, 6.0, 7.1], "r²SCAN+rVV10": [-0.3, 0.92, 4.0, 5.7, 6.8], "optB88-vdW": [-0.18, 0.94, 3.8, 5.5, 6.7], "RPBE": [-0.19, 0.93, 3.9, 5.6, 6.7], "bonds_at_the_saddle": "C–C 1.95 Å", "log10_prefactor": 13.7}, {"step": "CHCHC* → CHC* + CH*", "rev-vdW-DF2": [0.0, 1.27, 0.6, 2.9, 4.5], "r²SCAN+rVV10": [-0.08, 1.32, 0.2, 2.5, 4.1], "optB88-vdW": [0.05, 1.3, 0.4, 2.7, 4.3], "RPBE": [0.01, 1.29, 0.5, 2.8, 4.4], "bonds_at_the_saddle": "C–C 2.00 Å", "log10_prefactor": 14.1}, {"step": "CHC* → CH* + C*", "rev-vdW-DF2": [-0.72, 0.72, 5.1, 6.4, 7.3], "r²SCAN+rVV10": [-0.79, 0.73, 5.1, 6.4, 7.3], "optB88-vdW": [-0.68, 0.74, 5.0, 6.3, 7.2], "RPBE": [-0.65, 0.76, 4.8, 6.1, 7.1], "bonds_at_the_saddle": "C–C 2.29 Å", "log10_prefactor": 12.8}, {"step": "CH* → C* + H*", "times": "4", "rev-vdW-DF2": [0.47, 1.1, 2.6, 4.5, 5.8], "r²SCAN+rVV10": [0.37, 1.05, 3.2, 4.9, 6.2], "optB88-vdW": [0.5, 1.17, 1.9, 3.9, 5.3], "RPBE": [0.54, 1.17, 1.9, 3.9, 5.3], "bonds_at_the_saddle": "C–H 1.53 Å", "log10_prefactor": 14.2}, {"step": "C* + N* → CN*", "times": "5", "rev-vdW-DF2": [0.52, 2.03, -7.8, -4.0, -1.4], "r²SCAN+rVV10": [0.6, 2.18, -9.3, -5.3, -2.5], "optB88-vdW": [0.37, 2.03, -7.7, -4.0, -1.4], "RPBE": [0.28, 1.96, -7.0, -3.4, -0.8], "bonds_at_the_saddle": "C–N 1.79 Å", "log10_prefactor": 13.8}, {"step": "CN* + H* → HCN*", "times": "5", "rev-vdW-DF2": [-0.1, 0.95, 2.7, 4.4, 5.6], "r²SCAN+rVV10": [0.01, 1.07, 1.4, 3.3, 4.7], "optB88-vdW": [-0.05, 1.04, 1.8, 3.6, 4.9], "RPBE": [-0.02, 1.02, 2.0, 3.8, 5.1], "bonds_at_the_saddle": "C–H 1.32 Å", "log10_prefactor": 12.8}, {"step": "HCN* → HCN(g)", "times": "5", "rev-vdW-DF2": [1.42, 1.42, 2.4, 5.0, 6.7], "r²SCAN+rVV10": [1.67, 1.67, -0.2, 2.8, 4.9], "optB88-vdW": [1.27, 1.27, 3.9, 6.2, 7.8], "RPBE": [0.67, 0.67, 10.3, 11.5, 12.3], "log10_prefactor": 17.4}, {"step": "2 H* → H2*", "times": "4", "values": "as above"}, {"step": "H2* → H2(g)", "times": "4", "values": "as above"}]}]}, "competing_reactions": {"fastest_steps_of_each_reactant_and_ligand": {"IrCp(CO)2*": [{"step": "IrCp(CO)2* → IrCp(CO)* + CO*", "values": "as above"}, {"step": "IrCp(CO)2* → Ir(CO)2* + (Cp)*", "rev-vdW-DF2": [-0.21, 0.41, 9.0, 9.7, 10.2], "r²SCAN+rVV10": [-0.23, 0.41, 9.0, 9.7, 10.2], "optB88-vdW": [-0.23, 0.43, 8.7, 9.5, 10.0], "RPBE": [-0.46, 0.43, 8.7, 9.5, 10.0], "bonds_at_the_saddle": "Ir–C 2.40 Å", "log10_prefactor": 13.3}, {"step": "IrCp(CO)2* → Ir(cyclo[CCHCHCHCH])(CO)2* + H*", "rev-vdW-DF2": [-0.34, 0.69, 7.1, 8.2, 9.0], "r²SCAN+rVV10": [-0.44, 0.62, 7.9, 8.9, 9.5], "optB88-vdW": [-0.29, 0.8, 5.9, 7.3, 8.2], "RPBE": [-0.31, 0.69, 7.2, 8.3, 9.0], "bonds_at_the_saddle": "C–H 1.44 Å", "log10_prefactor": 14.3}, {"step": "IrCp(CO)2* → IrCp(CO)2(g)", "rev-vdW-DF2": [3.55, 3.55, -18.5, -11.9, -7.3], "r²SCAN+rVV10": [4.08, 4.08, -24.1, -16.6, -11.3], "optB88-vdW": [3.45, 3.45, -17.4, -11.0, -6.6], "RPBE": [1.36, 1.36, 4.8, 7.3, 9.1], "log10_prefactor": 19.3}], "N2H4*": [{"step": "N2H4* → 2 NH2*", "rev-vdW-DF2": [-1.17, 0.23, 11.1, 11.4, 11.6], "r²SCAN+rVV10": [-1.27, 0.32, 10.1, 10.6, 10.9], "optB88-vdW": [-1.18, 0.18, 11.5, 11.8, 12.0], "RPBE": [-1.12, 0.2, 11.4, 11.6, 11.8], "bonds_at_the_saddle": "N–N 1.89 Å", "log10_prefactor": 13.4}, {"step": "N2H4* → NH2NH* + H*", "values": "as above"}, {"step": "N2H4* → N2H4(g)", "rev-vdW-DF2": [1.73, 1.73, -0.2, 2.8, 4.9], "r²SCAN+rVV10": [1.99, 1.99, -3.1, 0.4, 2.9], "optB88-vdW": [1.65, 1.65, 0.6, 3.5, 5.4], "RPBE": [0.74, 0.74, 10.3, 11.4, 12.2], "log10_prefactor": 18.0}], "(Cp)*": [{"step": "(Cp)* → cyclo[CCHCHCHCH]* + H*", "values": "as above"}, {"step": "(Cp)* → CHCHCHCHCH*", "rev-vdW-DF2": [0.11, 1.13, 1.6, 3.7, 5.1], "r²SCAN+rVV10": [0.09, 1.17, 1.3, 3.4, 4.8], "optB88-vdW": [0.15, 1.19, 1.0, 3.2, 4.7], "RPBE": [0.19, 1.21, 0.9, 3.0, 4.5], "bonds_at_the_saddle": "C–C 2.02 Å", "log10_prefactor": 13.6}], "CO*": [{"step": "CO* → CO(g)", "values": "as above"}, {"step": "CO* → C* + O*", "rev-vdW-DF2": [1.25, 3.12, -20.5, -14.8, -10.8], "r²SCAN+rVV10": [1.18, 3.24, -21.8, -15.9, -11.8], "optB88-vdW": [1.36, 3.23, -21.7, -15.8, -11.7], "RPBE": [1.66, 3.49, -24.5, -18.1, -13.6], "bonds_at_the_saddle": "C–O 1.82 Å", "log10_prefactor": 12.6}]}, "the_precursor_alone": {"about": "One dose and purge of the precursor on the clean face at 400 °C, in rev-vdW-DF2's simulation.", "gases_given_off_less_taken_up_per_nm2": {"CO(g)": 8.4, "IrCp(CO)2(g)": -4.2, "H2(g)": 3.7, "CpH(g)": 0.31}, "left_on_each_nm2": {"CCHCHCHC*": 3.9}, "one_of_its_routes": "IrCp(CO)2(g) → Ir(s) + CCHCHCHC* + 2 CO(g) + H2(g)", "steps": [{"step": "IrCp(CO)2(g) → IrCp(CO)2*", "values": "as above"}, {"step": "IrCp(CO)2* → IrCp(CO)* + CO*", "values": "as above"}, {"step": "IrCp(CO)* → Ir(Cp)* + CO*", "values": "as above"}, {"step": "Ir(Cp)* → Ir* + (Cp)*", "values": "as above"}, {"step": "(Cp)* → cyclo[CCHCHCHCH]* + H*", "values": "as above"}, {"step": "cyclo[CCHCHCHCH]* → CHCHCHCHC*", "values": "as above"}, {"step": "CHCHCHCHC* → CCHCHCHC* + H*", "values": "as above"}, {"step": "CO* → CO(g)", "times": "2", "values": "as above"}, {"step": "2 H* → H2*", "values": "as above"}, {"step": "H2* → H2(g)", "values": "as above"}, {"step": "Ir* → Ir(s)", "values": "as above"}]}, "by_thermodynamics": {"about": "Each reactant's most favourable overall reaction by itself or with the film, whatever its rate, among the calculated solids and this network's gases, by rev-vdW-DF2's free energy at 300 °C.", "IrCp(CO)2": {"reaction": "IrCp(CO)2(g) → Ir(s) + 19/4 C(s) + CO2(g) + 5/4 CH4(g)", "electronic energy, and free energy at 200, 300 and 400 °C with each gas at 1 bar, in eV": {"rev-vdW-DF2": [-3.67, -4.13, -4.22, -4.3], "r²SCAN+rVV10": [-3.79, -4.25, -4.34, -4.42], "optB88-vdW": [-3.68, -4.13, -4.22, -4.31], "RPBE": [-2.6, -3.05, -3.14, -3.23]}, "agreement": "The functionals agree on the sign at 300 °C, where they differ by up to 1.20 eV, or 30% of its mean size."}, "N2H4": {"reaction": "N2H4(g) → 2 H2(g) + N2(g)", "electronic energy, and free energy at 200, 300 and 400 °C with each gas at 1 bar, in eV": {"rev-vdW-DF2": [-0.21, -1.88, -2.13, -2.38], "r²SCAN+rVV10": [-0.06, -1.73, -1.98, -2.23], "optB88-vdW": [-0.34, -2.0, -2.25, -2.51], "RPBE": [-0.4, -2.07, -2.32, -2.57]}, "agreement": "The functionals agree on the sign at 300 °C, where they differ by up to 0.34 eV, or 16% of its mean size."}}, "decomposition_in_the_gas": {"method": "Single points in Gaussian bases in our DFT code, on PBE0-D3(BJ) structures, for the single steps that a search with the learned potential OrbMol-v2 found likeliest. Saddles have transition-state theory's rates, and bonds that break without one a ceiling, from rejoining at every collision. The rates are for 10 Pa of the vapour in 100 Pa of N2, and are forward ones alone, so less is lost where the products rejoin. Surfaces, chains and routes of several steps aren't counted, and can be far faster. Against 5 measured rates of silanes' and aluminium alkyls' eliminations at high pressure, the rates were off by a mean factor of 18.1 in ωB97M-V, 19.8 in PBE0-D3(BJ) and 86.0 in r²SCAN-D4. As free-energy barriers, in ωB97M-V, 8 differences between them of over 0.2 eV (0.68 on average) were 29% off, and 100% had the right sign. So ωB97M-V missed our pass mark (tenfold, with differences under 50% off and 85% right in sign). No transition metal's rate was checked, nor the slowing at low pressure. These rates aren't in the simulation.", "IrCp(CO)2": {"fastest_at_400_°C": "IrCp(CO)2 → IrCp(CO) + CO", "doubts": ["Some of these results are doubtful; see the notes after them."], "log10 of a ceiling on the calculated channels' forward rate per second at 200, 300 and 400 °C": {"ωB97M-V": [-11.3, -6.1, -2.4], "PBE0-D3(BJ)": [-14.3, -8.5, -4.5], "r²SCAN-D4": [-14.4, -8.6, -4.6], "ωB97M(2)": [-14.0, -8.3, -4.4], "CCSD(T)": [-12.7, -7.2, -3.4]}, "notes_on_the_results": {"doubts": ["The fastest channel, IrCp(CO)2 → IrCp(CO) + CO, needs a change of spin, so its real rate may be lower by many powers of ten."]}}, "N2H4": {"fastest_at_400_°C": "N2H4 → 2 NH2", "doubts": ["The total lacks N2H4 → NHNH + H2, which has no rate but may be faster."], "log10 of a ceiling on the calculated channels' forward rate per second at 200, 300 and 400 °C": {"ωB97M-V": [-16.7, -11.6, -8.0], "PBE0-D3(BJ)": [-16.1, -11.1, -7.6], "r²SCAN-D4": [-13.5, -9.0, -5.9], "ωB97M(2)": [-16.8, -11.7, -8.1], "CCSD(T)": [-15.6, -10.7, -7.3]}}}}, "simulated_growth": {"about": "Simulated every 25 °C. Growth is the metal's atoms a nm² in the last cycle, and counts from 0.15. It's unlimited, as in chemical vapour deposition, if it's over 30 or if a dose of the precursor by itself still deposits over a quarter as much after 200 to 1,900 s of it, on the shared steps, which lack any traps or routes that this cycle's add. That deposit may then still be changing, by tenfold or more. What one reactant deposits otherwise is named at about that share, and etching is a net loss of the metal. Such rates assume an endless supply of gas. Self-limited growth needn't be saturated, since the cycle may clear the residues that stop a reactant by itself. A window is where growth is self-limited, the metal's share of the deposit is within 9 at.% of the film's, the precursor doesn't go on depositing with its residues, and no foreign solid is named. One is named only if it's favoured at the end of every dose (in unlimited growth, of the precursor's), among the elements and the incomplete set of compounds, nearly all binary, that were calculated. The face also has to hold over one atom a nm² of each of its foreign elements, even if only in whole ligands, so a solid may be favoured within a window too. Of several, the one that gains most for each of its atoms is named, though another may be more stable. All four functionals put every checked deposition from a halide, a carbonyl or RuO4 too far uphill, by about half of its enthalpy's mean size, so a lack of growth, or etching, may be false even where they agree.", "doubt": "As the precursor lands, a ligand already lets go of much of its hold on the metal, so its binding includes that, and its first barriers aren't those of the whole molecule. Whether a search finds such a form is partly chance, and can make similar precursors' binding differ by over 2 eV. The precursor's carbon has no sink in the model's main runs, so any that stays shuts the face, and limits the growth by assumption. A lack of deposition by the precursor alone, or a window's upper end, is therefore no sign that it's stable. In the other limit, if its carbon can also become graphite with no barrier, which may be too easy, the precursor alone first goes on depositing at 450 °C in rev-vdW-DF2. Only bare C atoms and chains become graphite, so any other fragments can jam the face, and delay that by over 100 K. Near or below the simulated amounts of NH*, DFT's layers rebuild the face or react, so their saturation is unsure, and a real face may go on reacting.", "rev-vdW-DF2": {"outcomes": {"50 to 75 °C": "no growth of Ir", "100 to 400 °C": "no growth of Ir, with solid C favoured", "425 to 650 °C": "self-limited growth"}, "°C": [100, 150, 200, 250, 300, 350, 400], "Ir in a cycle": [0.012, 0.017, 0, 0, 0, 0, 0], "Ir from the precursor alone, with no sink for its carbon": [0, 0.024, 0, 0, 0, 0, 0], "Ir from the precursor alone, if its residues can form solids, and its carbon graphite, with no barrier": [0, 0.024, 0, 0, 0, 0, 0], "still_changing_in_the_last_cycle": "150 °C", "earlier_cycles_that_did_grow_where_the_last_doesn't,_if_ten_or_more": {"150 °C": 28}, "C left in broken ligands by its first dose": [8.5, 6.3, 13, 19, 19, 19, 19], "at_400_°C_where_the_cycles_give_no_growth": {"left_on_each_nm2": {"N*": 4.4, "CCHCHC*": 4.4}, "most_limiting_step": "CHCHC* → CHC* + CH*, in the dose and purge of N2H4. Its barrier on the bare face is 1.27 eV. Made ten times faster both ways, it raises the growth a few cycles later from 0.0029 to 0.03, the most of 46 tried that pile up no residue. Over the last 20 of 200 more cycles the mean growth is 0.03 with that haste, and 0.0029 without."}}, "r²SCAN+rVV10": {"outcomes": {"50 to 75 °C": "no growth of Ir", "100 to 375 °C": "no growth of Ir, with solid C favoured", "400 to 650 °C": "self-limited growth"}, "°C": [100, 150, 200, 250, 300, 350, 400], "Ir in a cycle": [0, 0.062, 0, 0, 0, 0, 4.4], "Ir from the precursor alone, with no sink for its carbon": [0, 0.024, 0, 0, 0, 0, 0], "Ir from the precursor alone, if its residues can form solids, and its carbon graphite, with no barrier": [0, 0.024, 0, 0, 0, 0, 0], "still_changing_in_the_last_cycle": "150 °C", "earlier_cycles_that_did_grow_where_the_last_doesn't,_if_ten_or_more": {"150 °C": 36, "175 °C": 16}, "C left in broken ligands by its first dose": [5.2, 5.3, 6.8, 19, 19, 19, 19], "at_375_°C_where_the_cycles_give_no_growth": {"left_on_each_nm2": {"N*": 5.6, "CCHCHC*": 4.4}, "most_limiting_step": "N2H4* → NH2NH* + H*, in the dose and purge of N2H4. Its barrier on the bare face is 0.74 eV. Made ten times faster both ways, it raises the growth a few cycles later from 0.002 to 4.4, the most of 41 tried that pile up no residue. Over the last 20 of 200 more cycles the mean growth is 4.4 with that haste, and 0.002 without."}}, "optB88-vdW": {"outcomes": {"50 to 100 °C": "no growth of Ir", "125 to 400 °C": "no growth of Ir, with solid C favoured", "425 to 650 °C": "self-limited growth"}, "°C": [100, 150, 200, 250, 300, 350, 400], "Ir in a cycle": [0, 0.048, 0, 0, 0, 0, 0], "Ir from the precursor alone, with no sink for its carbon": [0, 0.019, 0, 0, 0, 0, 0], "Ir from the precursor alone, if its residues can form solids, and its carbon graphite, with no barrier": [0, 0.019, 0, 0, 0, 0, 0], "still_changing_in_the_last_cycle": "175 °C", "earlier_cycles_that_did_grow_where_the_last_doesn't,_if_ten_or_more": {"175 °C": 21, "200 °C": 10}, "C left in broken ligands by its first dose": [2.9, 2.2, 2.5, 17, 19, 19, 19], "at_400_°C_where_the_cycles_give_no_growth": {"left_on_each_nm2": {"CCHCHC*": 4.3, "N*": 4.2}, "most_limiting_step": "CHCHC* → CHC* + CH*, in the dose and purge of N2H4. Its barrier on the bare face is 1.30 eV. Made ten times faster both ways, it raises the growth a few cycles later from 0.0037 to 0.14, the most of 43 tried that pile up no residue. Over the last 20 of 200 more cycles the mean growth is 0.95 with that haste, and 0.0037 without."}}, "RPBE": {"outcomes": {"50 to 100 °C": "no growth of Ir", "125 to 350 °C": "no growth of Ir, with solid C favoured", "375 °C": "self-limited growth, with solid C favoured", "400 to 650 °C": "self-limited growth"}, "°C": [100, 150, 200, 250, 300, 350, 400], "Ir in a cycle": [0, 0, 0, 0.0078, 0, 0, 2.7], "Ir from the precursor alone, with no sink for its carbon": [0, 0, 0, 0, 0.0099, 0.014, 0], "Ir from the precursor alone, if its residues can form solids, and its carbon graphite, with no barrier": [0, 0, 0, 0, 0.01, 0.017, 2.1], "still_changing_in_the_last_cycle": "275 °C", "C left in broken ligands by its first dose": [0, 0, 0, 0.023, 0.49, 5.5, 13], "at_350_°C_where_the_cycles_give_no_growth": {"left_on_each_nm2": {"N*": 4.4, "CCHCHC*": 4.3}, "most_limiting_step": "CHCHC* → CHC* + CH*, in the dose and purge of N2H4. Its barrier on the bare face is 1.29 eV. Made ten times faster both ways, it raises the growth a few cycles later from 0.00043 to 0.00081, the most of 2 tried that pile up no residue. Over the last 20 of 200 more cycles the mean growth is 0.00079 with that haste, and 0.00016 without."}}, "rev-vdW-DF2, if every adsorbate crowds every other": {"50 to 125 °C": "no growth of Ir", "150 to 450 °C": "no growth of Ir, with solid C favoured", "475 to 500 °C": "self-limited growth, with solid C favoured", "525 to 650 °C": "self-limited growth"}}, "one_simulated_cycle": {"about": "Cycle 3 of rev-vdW-DF2's simulation at 425 °C, on each nm². Only the largest amounts are given.", "doses": [{"dose": "IrCp(CO)2", "gases_given_off_less_taken_up": {"CO(g)": 8.3, "IrCp(CO)2(g)": -4.1, "H2(g)": 3.8, "CpH(g)": 0.26, "N2(g)": 0.068}, "left_after_its_purge": {"N*": 3.9, "CCHCHCHC*": 3.9}}, {"dose": "N2H4", "gases_given_off_less_taken_up": {"H2(g)": 330000, "N2H4(g)": -190000, "N2(g)": 160000, "NH3(g)": 22000, "NHNH(g)": 12000, "HCN(g)": 18, "C2H2(g)": 0.65}, "left_after_its_purge": {"N*": 4.0}}]}, "simulated_window_up_to_400_°C": {"rev-vdW-DF2": "none", "r²SCAN+rVV10": "400 °C", "optB88-vdW": "none", "RPBE": "400 °C", "agreement": "The functionals disagree on whether there is one.", "rev-vdW-DF2, if every adsorbate crowds every other": "none", "what the precursor's own deposition leaves of each window if its carbon can also become graphite with no barrier": {"r²SCAN+rVV10": "400 °C", "RPBE": "none"}, "solids_within_a_cycle": "At 425 °C rev-vdW-DF2 favours solid C after IrCp(CO)2, by 1.33 eV an atom. The model keeps such atoms on top, for another dose to remove, so a real film may be less pure, or that solid.", "self-limited growth, without the window's other conditions": {"rev-vdW-DF2": "none", "r²SCAN+rVV10": "400 °C", "optB88-vdW": "none", "RPBE": "375 to 400 °C"}}}